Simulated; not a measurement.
{"formula": "Mg3BiSb", "space_group": "P-1", "property": "effective masses", "method": {"name": "r²SCAN+rVV10 without spin–orbit coupling or phonons, as the bare bands' conductivity masses, averaged over each edge's carriers at 300 K", "program": "The DFT code and BoltzTraP2 26.3.1", "known_error": "Without spin–orbit coupling, masses in compounds of Tl, Pb, Bi, Po or At can be far off, and in our tests on two lead chalcogenides were about four times the measured ones or more."}, "notes": ["A carrier's mass is the harmonic mean over directions.", "The distance to the next band is the least at one k-point, among the states within 0.1 eV of the edge.", "Spin–orbit coupling on its heavy atoms can change the masses markedly.", "Coordinates of k are in the reciprocal axes of the conventional cell.", "The remaining notes are on the crystal's structure and ground state.", "The ground state's two gaps alone don't show whether spin–orbit coupling has inverted the bands.", "Without spin–orbit coupling, the gap in r²SCAN+rVV10 of a compound of Pb, Bi or Po can be far wider than the real one, as it is in PbTe and Bi₂Te₃.", "With spin–orbit coupling a gap in r²SCAN+rVV10 is usually too narrow, unless the bands are inverted, so it needn't be nearer the real one than the gap without."], "caution": "Some of these results are doubtful; see the notes after them.", "values": {"electron_mass_mₑ": 0.37, "electron_masses_by_direction_mₑ": {"at 5° from a": 0.27, "at 5° from c": 0.31, "at 2° from the normal to the ac plane": 0.79}, "electron_density_of_states_mass_mₑ": 0.83, "effective_density_of_conduction_states_at_300_K_per_cm3": 1.9e+19, "conduction_bottom_at": "zone-boundary point k = (0, 0.5, 0)", "distance_to_the_next_conduction_band_eV": 0.07, "hole_mass_mₑ": 0.5, "hole_masses_by_direction_mₑ": {"along a": 0.19, "at 16° from [01−1]": 1.6, "at 15° from [011]": 3.8}, "hole_density_of_states_mass_mₑ": 1.3, "effective_density_of_valence_states_at_300_K_per_cm3": 3.8e+19, "valence_top_at": "zone-boundary point k = (0, 0.5, 0)", "distance_to_the_next_valence_band_eV": 0.24}, "structure": {"cell": {"a": 4.665, "b": 8.217, "c": 8.301, "alpha": 98.52, "beta": 90, "gamma": 106.22}, "sites": [["Mg", "2i", 0.0633, 0.1175, 0.2058], ["Mg", "2i", 0.1855, 0.3672, 0.5774], ["Mg", "2i", 0.3106, 0.6279, 0.9344], ["Bi", "2i", 0.1276, 0.2456, 0.8872], ["Sb", "2i", 0.3662, 0.7381, 0.6186]], "relaxed_in": "r²SCAN+rVV10", "starting_structure": "a calculated one from the Alexandria database"}, "ground_state": {"method": "r²SCAN+rVV10", "program": "dft", "energy_above_hull_meV_per_atom": 20, "magnetic_order": "none"}, "notes_on_the_results": {"notes": ["HSE06 puts the conduction bottom at Γ, so the electrons' masses may differ from these.", "With spin–orbit coupling the valence top is at Γ, so the holes' masses may differ from these.", "The remaining notes are on the crystal's structure and ground state.", "Another structure of this formula, one from the Materials Project in space group P3m1, lies 14 meV per atom below the crystal."]}, "run_times": {"this_property": ["r²SCAN+rVV10 single point with band energies, 5 runs (10 atoms, 36 k-points): from 9 s (bands at 100 k-points) to 18 s (bands at 320 k-points) on 16 vCPUs (AMD EPYC), summing to 70 s.", "r²SCAN+rVV10 single point with band energies (10 atoms, 36 k-points, bands at 1 k-point): 9 s on 4 vCPUs (AMD EPYC).", "BoltzTraP2, band interpolation and Boltzmann transport (10 atoms, 6 bands, 633 irreducible k-points): 6 s on 4 vCPUs (AMD EPYC).", "Together these used 20 vCPU-minutes."]}}